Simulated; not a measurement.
{"formula": "SrCu3Ru4O12", "space_group": "Im-3", "property": "optical response and colour of a metal", "method": {"name": "r²SCAN", "program": "dft", "known_error": "In our tests on 21 metals, its reflectance near 633 nm missed the measured one by 4 percentage points in the median, but by 19 to 28 in copper, TiN and AuAl₂, and in an earlier test by 38 in VN."}, "notes": ["The spectrum is that of independent particles, without local fields or spin–orbit coupling. The free electrons' damping isn't calculated, but taken as 0.1 eV. The transitions between bands are smeared by 0.1 eV, and their lifetimes, which would smooth peaks and dips, are left out.", "A reflectance is a flat surface's at normal incidence, and the colour is that of its mirror reflection in daylight. They and ε are means over polarisations. The film is free-standing and has that mean ε, and the sunlight is AM1.5G. The sphere is far smaller than the wavelength, and a value for a range is a mean over photon energy. The dip is the lowest clear local minimum from 390 to 750 nm, and its place is only rough.", "These are the figures of the magnetic order that is given, and can change much with that order. The plasma energy and colour can be far off if the moments are false.", "The lowest plasmon is taken as the first energy at which ε₁ rises through zero with an ε₂ under 2, or under 5 if that zero is sharp.", "The remaining notes are on the crystal's structure and ground state.", "Without a U, r²SCAN can turn an insulating oxide or halide with moments into a metal.", "r²SCAN can give a metal moments that are too large, or that the real one lacks, and can choose the wrong order."], "caution": "The crystal's structure or ground state is in some doubt; see the notes after the results.", "values": {"unscreened_plasma_energy_of_free_electrons_eV": 2.28, "lowest_plasmon_eV": null, "interband_onset_eV": null, "reflectance_percent": {"450 nm": 24, "550 nm": 26, "633 nm": 27, "650 nm": 26}, "permittivity_at_633_nm": {"ε1": 4.3, "ε2": 6.0}, "dip_in_reflectance": {"wavelength_nm": 440, "reflectance_percent": 24}, "interband_ε2": {"0.5 eV": 34, "0.75 eV": 11, "1 eV": 5.2, "1.25 eV": 4.3, "1.5 eV": 6.5, "2 eV": 6.1, "3 eV": 5.3, "5 eV": 5.6}, "colour_CIELAB": {"L*": 58, "a*": 2, "b*": 3, "C*": 4}, "sunlight_absorbed_by_an_opaque_piece_percent": 65, "daylight_through_a_10_nm_film_percent": 56, "absorption_of_a_small_sphere_in_water_um2_per_um3": {"400 to 700 nm": 16, "700 to 1350 nm": 14}, "mean_interband_ε2_from_800_to_2500_nm": 9.7}, "structure": {"cell": {"a": 7.443}, "sites": [["Sr", "2a", 0, 0, 0], ["Cu", "6b", 0, 0.5, 0.5], ["Ru", "8c", 0.25, 0.25, 0.25], ["O", "24g", 0, 0.1751, 0.3113]], "relaxed_in": "r²SCAN", "starting_structure": "a calculated one from the Materials Project"}, "ground_state": {"method": "r²SCAN", "program": "dft", "energy_above_hull_meV_per_atom": 0, "magnetic_order": "ferrimagnetic"}, "notes_on_the_results": {"notes": ["The mean ε₁ first rises through zero at 1.18 eV, but with an ε₂ of 4.2 that is too damped to count as a plasmon. With such a loss a zero counts only if its width is under a fifth of its energy, and this one's width is 0.31 eV. The mean ε has no plasmon up to 24 eV.", "Up to 8 eV, the mean ε₂ of the transitions between bands has local peaks of 7.3 at 1.6 eV, 7.1 at 4.3 eV and 5.3 at 7.4 eV. It is already over 1 at 0.3 eV, the lowest energy that is looked at, so no onset is given.", "Between 0.5 and 5 eV, a small sphere of it in water absorbs with its most prominent peak at 1.09 eV, where its cross-section for each volume is 24 μm² per μm³ and ε is −2.6 + 4.6i. By 5 eV that cross-section has risen further, to 56. The sphere's plasmon needs ε₁ near −3.5 and a small ε₂.", "The remaining notes are on the crystal's structure and ground state.", "The ground state leaves out spin–orbit coupling, which is strong on Ru, and can change or remove the moments, and with them the order and any gap."]}, "run_times": {"this_property": ["r²SCAN single point with independent-particle optics (20 atoms, 8×8×8 k-mesh, 95 empty bands, spin-polarised): 20 min on 16 vCPUs (AMD EPYC)."]}}